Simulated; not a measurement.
{"formula": "Fe(C4H4N8)(SCN)2·2H2O", "space_group": "P-1", "property": "band gap", "method": {"name": "HSE06, without phonons or spin–orbit coupling, but for the values that name the coupling", "program": "dft", "known_error": "In our tests on eight compounds of Cr, Fe, Co or Ni without moments, HSE06's gap was always wider than the measured one, by 0.5 to 2.3 eV, about as much as it lay above plain r²SCAN's."}, "notes": ["If this gap lies between the filled and the empty d levels of Fe, HSE06 may overstate it, since in pyrite it sets such levels over 1 eV farther apart than GW does (Zhang and Jiang, 2021, Front. Chem. 9, 747972).", "HSE06's band edges were sought on its k-mesh, at points where the ground state's bands lie at or near their edges, and where its own levels pointed to a narrower gap. So a place that symmetry doesn't fix is usually taken from those bands, and is only rough.", "Coordinates of k are in the reciprocal axes of the conventional cell."], "caution": "The crystal's structure or ground state is in some doubt; see the notes after the results.", "structure": {"cell": {"a": 5.861, "b": 6.671, "c": 8.668, "alpha": 84.17, "beta": 82.53, "gamma": 70.99}, "sites": [["Fe", "1a", 0, 0, 0], ["C", "2i", 0.0681, 0.7643, 0.7222], ["C", "2i", 0.2396, 0.3575, 0.2497], ["C", "2i", 0.3174, 0.1649, 0.7449], ["O", "2i", 0.3054, 0.7701, 0.041], ["N", "2i", 0.0369, 0.353, 0.3462], ["N", "2i", 0.0559, 0.5608, 0.5139], ["N", "2i", 0.0624, 0.1729, 0.1467], ["N", "2i", 0.1742, 0.1158, 0.835], ["N", "2i", 0.2575, 0.249, 0.1295], ["H", "2i", 0.2295, 0.7998, 0.6717], ["H", "2i", 0.3614, 0.4392, 0.2735], ["H", "2i", 0.3279, 0.764, 0.1518], ["H", "2i", 0.4574, 0.7881, 0.9863], ["S", "2i", 0.4784, 0.7643, 0.3735]], "relaxed_in": "r²SCAN+rVV10", "starting_structure": "a measured one from the Crystallography Open Database"}, "values": {"band_gap_eV": 1.84, "gap_type": "indirect", "valence_top_at": "zone-boundary point k = (0, 0, 0.5)", "conduction_bottom_at": "zone-boundary point k = (0.5, 0.5, 0)", "least_direct_gap_eV": 1.9, "least_direct_gap_at": "near k = (0.4, 0.43, 0.15)", "band_gap_with_spin_orbit_eV": 1.84}, "ground_state": {"method": "r²SCAN+rVV10", "program": "dft", "energy_above_hull_meV_per_atom": 336, "band_gap_eV": 0.68, "magnetic_order": "none"}, "notes_on_the_results": {"notes": ["Spin–orbit coupling doesn't change the gap in r²SCAN on this structure, and so is taken not to change HSE06's.", "The remaining notes are on the crystal's structure and ground state.", "Its volume ends 8% smaller than in the measured structure from which it began. The calculation leaves out thermal and zero-point expansion.", "An atom of Fe has a shortest bond of 1.90 Å, against 2.11 in the starting structure. So it may have ended in a lower spin state than the real crystal's, and then the structure, moments and gap aren't the real one's."]}, "run_times": {"this_property": ["HSE06 single point with band energies (29 atoms, 60 k-points, bands at 10 k-points): 41 s on 32 vCPUs (AMD EPYC).", "r²SCAN single point (29 atoms, 32 k-points): 11 s on 4 vCPUs (AMD EPYC).", "r²SCAN single point (29 atoms, 140 k-points): 12 s on 16 vCPUs (AMD EPYC).", "r²SCAN single point with band energies, 3 runs (29 atoms, 80 k-points): from 13 s (bands at 30 k-points) to 19 s (bands at 230 k-points) on 16 vCPUs (AMD EPYC), summing to 47 s.", "r²SCAN+SOC single point with band energies (29 atoms, 60 k-points, with a search for the band edges over many further k-points): 19 s on 16 vCPUs (AMD EPYC).", "Together these used 43 vCPU-minutes.", "Of these, the runs added for a study of the band edges with spin–orbit coupling (methods run: r²SCAN, r²SCAN+SOC) used 22 vCPU-minutes.", "A calculation may also rest on runs that weren't added for it."]}}